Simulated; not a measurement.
{"formula": "Sc2NiPt9", "space_group": "P4/mmm", "property": "relaxed structure and formation energy", "method": {"name": "r²SCAN", "program": "our DFT code", "known_error": "On magnetic metals in our tests, it missed measured formation enthalpies by 0.08 eV per atom and volumes by 2% on average. Its competing phases and elements may have used any of our builds. Put on one zero, their energies agreed within 0.13 meV per atom in nine of ten, but about one magnetic run in fifty ended in another state."}, "notes": ["A learned potential took the relaxation's first steps, and DFT finished it. No distortion of lower symmetry was looked for, except any that an order of spins or orbitals brings, so the crystal may be unstable against one.", "The values with spin–orbit coupling rest on a further run, with no atom moved and the spins started along c. All the others leave it out. In our tests on six compounds, our DFT code and VASP differed by 0.01 eV per atom on average in the coupling's effect on the formation energy.", "The hull is built from a list of measured and predicted phases of these elements, in the same method. Most of those were relaxed by a learned potential and then loosely by DFT, which in a few left the potential's cell as it was.", "In our tests the cohesive energies of 22 transition metals missed by 0.4 eV per atom on average, and a compound carries its elements' errors in proportion.", "The states at the Fermi level are averaged over about 0.1 eV.", "A label such as Pt1 counts that element's sites, in the structure's order.", "The formation energy is relative to hcp Sc (ferromagnetic in r²SCAN, unlike the real metal; the moments lower that metal by about 40 meV per Sc atom), ferromagnetic fcc Ni and fcc Pt.", "Our list of phases has no other structure of this formula, so none was compared.", "r²SCAN can give a metal moments that are too large, or that the real one lacks, and can choose the wrong order."], "values": {"formation_energy_eV_per_atom": -0.761, "energy_above_hull_meV_per_atom": 19, "cohesive_energy_eV_per_atom": 6.08, "band_gap_eV": 0.0, "states_at_fermi_level_per_eV_per_atom": 0.85, "unenhanced_sommerfeld_coefficient_mJ_per_K2_per_mol_of_atoms": 2.0, "density_g_per_cm3": 17.21, "volume_Å3_per_atom": 15.32, "magnetic_order": "antiferromagnetic", "kind_of_order_is_decided_in_this_method": true, "net_moment_μB_per_formula_unit": 0.0, "formation_energy_with_spin_orbit_eV_per_atom": -0.734, "band_gap_with_spin_orbit_eV": 0.0, "states_at_fermi_level_with_spin_orbit_per_eV_per_atom": 0.87, "dimensions_of_bonding": 3, "is_polar": false, "nearest_neighbours_Å": {"Ni–Pt": 2.74, "Pt–Pt": 2.74, "Sc–Pt": 2.79}, "neighbours": {"Sc": "12 Pt (4 at 2.79, 4 at 2.80 and 4 at 2.83 Å) [cuboctahedron]", "Ni": "12 Pt (8 at 2.74 and 4 at 2.79 Å) [cuboctahedron]", "Pt1": "8 Pt at 2.74 Å and 4 Ni at 2.79 Å [cuboctahedron]", "Pt2": "8 Pt (4 at 2.79 and 4 at 2.81 Å) and 4 Sc at 2.83 Å [cuboctahedron]", "Pt3": "4 Sc at 2.79 Å and 8 Pt at 2.81 Å [cuboctahedron]", "Pt4": "2 Ni at 2.74 Å, 8 Pt (2 at 2.74, 4 at 2.79 and 2 at 2.81 Å) and 2 Sc at 2.80 Å [cuboctahedron]"}, "shortest_distances_of_other_pairs_Å": {"Sc–Ni": 3.9, "Sc–Sc": 3.94, "Ni–Ni": 3.94}, "lowest_mixture_of_other_formulas": [{"formula": "ScPt3", "space_group": "Pm-3m", "share_of_atoms": 0.6, "formation_energy_eV_per_atom": -1.119, "structure_is_from": "the Materials Project"}, {"formula": "NiPt2", "space_group": "I4/mmm", "share_of_atoms": 0.25, "formation_energy_eV_per_atom": -0.125, "structure_is_from": "Alexandria"}, {"formula": "ScPt8", "space_group": "I4/mmm", "share_of_atoms": 0.15, "formation_energy_eV_per_atom": -0.518, "structure_is_from": "OQMD"}], "energy_above_that_mixture_meV_per_atom": 19}, "structure": {"cell": {"a": 3.939, "c": 11.845}, "sites": [["Sc", "2g", 0, 0, 0.3289], ["Ni", "1a", 0, 0, 0], ["Pt", "1c", 0.5, 0.5, 0], ["Pt", "2e", 0, 0.5, 0.5], ["Pt", "2h", 0.5, 0.5, 0.3311], ["Pt", "4i", 0, 0.5, 0.1614]], "relaxed_in": "r²SCAN", "before_relaxation": {"source": "a calculated one from the Alexandria database", "space_group": "P4/mmm", "cell": {"a": 3.973, "c": 11.918}, "sites": [["Sc", "2g", 0, 0, 0.3291], ["Ni", "1a", 0, 0, 0], ["Pt", "1c", 0.5, 0.5, 0], ["Pt", "2e", 0, 0.5, 0.5], ["Pt", "2h", 0.5, 0.5, 0.3305], ["Pt", "4i", 0, 0.5, 0.1604]]}}, "notes_on_the_results": {"notes": ["The relaxed crystal is itself among the listed phases, one from Alexandria."]}, "run_times": {"relaxation_and_ground_state": ["The learned potential PET-OMat, first guess at the structure, which DFT may not use (12 atoms): 10 s on 4 vCPUs (AMD EPYC).", "Our DFT code, r²SCAN single point, 3 runs (12 atoms): from 13 s (256 k-points, light settings) to 33 s (256 k-points, spin-polarised, light settings) on 4 vCPUs (AMD EPYC), summing to 61 s.", "Our DFT code, r²SCAN single point, 7 runs (spin-polarised): from 23 s (12 atoms, 486 k-points) to 89 s (24 atoms, 280 k-points) on 16 vCPUs (AMD EPYC), summing to 4.5 min.", "Our DFT code, r²SCAN relaxation, 3 runs (spin-polarised, 4 steps): from 15 s (12 atoms, 196 k-points) to 1.7 min (24 atoms, 280 k-points) on 16 vCPUs, summing to 2.8 min.", "Our DFT code, r²SCAN single point with band energies (24 atoms, 280 k-points, bands at 117 k-points, spin-polarised): 2.0 min on 16 vCPUs (AMD EPYC).", "Our DFT code, r²SCAN single point with density of states (24 atoms, 60 k-points, 480-point k-mesh for the density of states, spin-polarised): 57 s on 16 vCPUs (AMD EPYC).", "Our DFT code, r²SCAN+SOC single point with density of states (24 atoms, 60 k-points, 480-point k-mesh for the density of states): 3.3 min on 16 vCPUs (AMD EPYC).", "Together these used 3.7 vCPU-hours."]}}